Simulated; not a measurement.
{"formula": "Sr6RhCu", "space_group": "P-31c", "property": "relaxed structure and formation energy", "method": {"name": "r²SCAN", "program": "dft", "known_error": "On alloys and other crystals with few anions or none in our tests, it missed measured formation enthalpies by 0.05 eV per atom and volumes by 1.5% on average. Its competing phases and elements may have used any of our builds. Put on one zero, their energies agreed within 0.13 meV per atom in nine of ten, but about one magnetic run in fifty ended in another state."}, "notes": ["A learned potential took the relaxation's first steps, and DFT finished it. No distortion of lower symmetry was looked for, except any that an order of spins or orbitals brings, so the crystal may be unstable against one.", "The hull is built from a list of measured and predicted phases of these elements, in the same method. Most of those were relaxed by a learned potential and then loosely by DFT, which in a few left the potential's cell as it was.", "In our tests the cohesive energies of 22 transition metals missed by 0.4 eV per atom on average, and a compound carries its elements' errors in proportion.", "The states at the Fermi level are averaged over about 0.1 eV.", "The formation energy is relative to fcc Sr (ferromagnetic in r²SCAN, unlike the real metal; the moments lower that metal by about 8 meV per Sr atom), fcc Rh and fcc Cu.", "Our list of phases has no other structure of this formula, so none was compared."], "structure": {"cell": {"a": 7.418, "c": 14.37}, "sites": [["Sr", "12i", 0.0046, 0.3246, 0.1208], ["Rh", "2b", 0, 0, 0], ["Cu", "2c", "1/3", "2/3", 0.25]], "relaxed_in": "r²SCAN", "before_relaxation": {"source": "a calculated one from the Alexandria database", "space_group": "P-31c", "cell": {"a": 7.42, "c": 14.344}, "sites": [["Sr", "12i", 0.0018, 0.3248, 0.121], ["Rh", "2b", 0, 0, 0], ["Cu", "2c", "1/3", "2/3", 0.25]]}}, "values": {"formation_energy_eV_per_atom": -0.095, "energy_above_hull_meV_per_atom": 46, "cohesive_energy_eV_per_atom": 2.61, "band_gap_eV": 0.0, "states_at_fermi_level_per_eV_per_atom": 0.7, "unenhanced_sommerfeld_coefficient_mJ_per_K2_per_mol_of_atoms": 1.66, "density_g_per_cm3": 3.36, "volume_Å3_per_atom": 42.8, "magnetic_order": "none", "dimensions_of_bonding": 3, "is_polar": false, "nearest_neighbours_Å": {"Sr–Rh": 2.95, "Sr–Cu": 3.11}, "neighbours": {"Sr": "1 Rh at 2.95 Å and 1 Cu at 3.11 Å (Rh–Sr–Cu 135°)", "Rh": "6 Sr at 2.95 Å [octahedron]", "Cu": "6 Sr at 3.11 Å [octahedron, angles 88 to 94°]"}, "lowest_mixture_of_other_formulas": [{"formula": "Sr6Rh", "space_group": "Pnma", "share_of_atoms": 0.7, "formation_energy_eV_per_atom": -0.149, "structure_is_from": "Alexandria"}, {"formula": "SrCu", "space_group": "P6_3/mmc", "share_of_atoms": 0.2, "formation_energy_eV_per_atom": -0.076, "structure_is_from": "the Materials Project"}, {"formula": "Sr2RhCu", "space_group": "R3m", "share_of_atoms": 0.1, "formation_energy_eV_per_atom": -0.218, "structure_is_from": "OQMD"}], "energy_above_that_mixture_meV_per_atom": 46}, "notes_on_the_results": {"notes": ["No moments survive from a start with parallel spins."]}, "run_times": {"relaxation_and_ground_state": ["The learned potential PET-MAD, first guess at the structure, which DFT may not use (16 atoms): 19 s on 4 vCPUs (AMD EPYC).", "r²SCAN single point, 2 runs (16 atoms): 23 s (75 k-points, light settings) and 52 s (18 k-points, spin-polarised) on 4 vCPUs (AMD EPYC).", "r²SCAN single point (16 atoms, 75 k-points, spin-polarised, light settings): 22 s on 16 vCPUs (AMD EPYC).", "r²SCAN relaxation, 2 runs (16 atoms): 16 s (196 k-points, 2 steps) and 17 s (75 k-points, 5 steps) on 16 vCPUs (AMD EPYC).", "r²SCAN single point with band energies (16 atoms, 75 k-points, bands at 68 k-points): 24 s on 16 vCPUs (AMD EPYC).", "Together these used 27 vCPU-minutes."]}}